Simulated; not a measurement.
{"formula": "YbB6", "space_group": "Pm-3m", "property": "the band gap in LAK, TASK, mTASK or HLE17, semilocal stand-ins for a hybrid", "method": {"name": "a meta-GGA made for gaps, starting from the crystal as relaxed in r²SCAN", "program": "VASP 6.6.1", "settings": {"functional": "LAK"}, "run_in": "LAK", "in_general": "Each meta-GGA is self-consistent on the ground state's structure and magnetic order, without spin–orbit coupling. In our tests against measured gaps, mean errors for s–p semiconductors and wide-gap insulators were: TASK +0.1 and −0.5 eV, mTASK +0.4 and +0.5, LAK −0.2 and −2.4, HLE17 −0.3 and −1.7, and r²SCAN −0.6 and −2.5. All were low for oxides with empty d shells, and TASK averaged −0.7 in oxides and fluorides. VASP gives the levels, and our own scripts find the band edges. Any check in GPAW calls Libxc through a wrapper of our own for LAK and HLE17, and makes some of its PAW files afresh.", "caveats": ["In an insulator, potentials of this kind put the f levels of Yb too near the Fermi level. So a real gap that involves them usually comes out too small, and is often missing where the shell holds electrons."]}, "notes": ["In an insulator, potentials of this kind put the f levels of Yb too near the Fermi level. So a real gap that involves them usually comes out too small, and is often missing where the shell holds electrons."], "values": {"band_gap_in_LAK_in_eV": 0, "excess_of_the_least_direct_gap_over_the_band_gap_in_LAK_in_eV": null}, "structure": {"cell": {"a": 4.111}, "sites": [["Yb", "1a", 0, 0, 0], ["B", "6f", 0.2006, 0.5, 0.5]], "relaxed_in": "r²SCAN", "starting_structure": "a calculated one from the Materials Project"}, "notes_on_the_results": {"notes": ["Band gap in LAK, by VASP, on the structure that r²SCAN gave: none, as the valence and conduction bands overlap, by at least 0.03 eV. The valence bands' top is at a point near k = (0.33, 0, 0), and the conduction bands' bottom at a point near k = (0.5, 0.11, 0). The bands cross or nearly do, for instance at a point near k = (0.33, 0, 0). Here k is in the reciprocal axes of the conventional cell.", "Band gap in r²SCAN itself, by our DFT code in the ground state: none, as the valence and conduction bands overlap, by at least 0.04 eV. The valence bands' top is at a point near k = (0.34, 0.05, 0.01), and the conduction bands' bottom at a point near k = (0.5, 0.11, 0.01). The bands cross or nearly do, for instance at a point near k = (0.34, 0.05, 0.01)."]}, "run_times": {"this_calculation": ["VASP, LAK ground state and band-edge search (7 atoms, 500 k-points): 2.1 min on 16 vCPUs (AMD EPYC)."]}}